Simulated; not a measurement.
{"formula": "FePd4ZnGa2", "space_group": "P4/mmm", "property": "electric field gradients and quadrupole couplings", "method": {"name": "r²SCAN", "program": "our DFT code", "known_error": "In our tests on 74 crystals, none a known magnet or with a U, 83 quadrupole couplings lay typically 10% from the measured ones, but small ones can be far off, and in four salts with nearly degenerate d orbitals Fe's Mössbauer splittings were mostly 1.6 to 3 times too large."}, "notes": ["The gradients are for atoms at rest. Vzz is the tensor's principal value of largest size. A coupling is the size of eQVzz/h, for the isotope's tabulated quadrupole moment Q (Stone, IAEA, INDC(NDS)-0833, 2021). A site's number counts its element's sites in the structure's order.", "The gradient at Pd is what is left of large parts that cancel. In our repeats of gradients over 0.3 × 10²¹ V/m² that passed our other checks, our DFT code's and VASP's sizes differed by over a quarter at 3 of 36 sites of Pd and 12 of 55 of Pt.", "The gradients are those of the magnetic state, whose order, uneven filling of the orbitals or slight distortion can give a site a gradient or an asymmetry that the structure's symmetry forbids. Where it makes a site's atoms differ, the largest is given. An NQR line leaves out the hyperfine field of that order, which would split it.", "The remaining notes are on the crystal's structure and ground state.", "r²SCAN puts the magnetic metals Cr, Fe and Co too low in energy beside many of their compounds, so one that has been made can seem unstable, most of all where that element is among its competing phases.", "r²SCAN can give a metal moments that are too large, or that the real one lacks, and can choose the wrong order."], "caution": "Some of these results are doubtful; see the notes after them.", "values": {"sites": {"Fe": {"Vzz_1e21_V_per_m2": 1.08, "asymmetry": 0.0}, "Pd": {"Vzz_1e21_V_per_m2": -1.72, "asymmetry": 0.4, "isotope": "105Pd", "quadrupole_coupling_size_MHz": 27.5, "highest_NQR_line_MHz": 8.01}, "Zn": {"Vzz_1e21_V_per_m2": 1.02, "asymmetry": 0.0, "isotope": "67Zn", "quadrupole_coupling_size_MHz": 3.0, "highest_NQR_line_MHz": 0.9}, "Ga1": {"Vzz_1e21_V_per_m2": -0.97, "asymmetry": 0.0, "Vzz_axis": "along c (towards a neighbouring Fe)", "isotope": "69Ga", "quadrupole_coupling_size_MHz": 4.01, "highest_NQR_line_MHz": 2.0}, "Ga2": {"Vzz_1e21_V_per_m2": 2.43, "asymmetry": 0.0, "Vzz_axis": "along c (towards a neighbouring Zn)", "isotope": "69Ga", "quadrupole_coupling_size_MHz": 10.1, "highest_NQR_line_MHz": 5.03}}}, "structure": {"cell": {"a": 4.461, "c": 5.693}, "sites": [["Fe", "1a", 0, 0, 0], ["Pd", "4i", 0, 0.5, 0.2481], ["Zn", "1d", 0.5, 0.5, 0.5], ["Ga", "1b", 0, 0, 0.5], ["Ga", "1c", 0.5, 0.5, 0]], "relaxed_in": "r²SCAN", "starting_structure": "a calculated one from the Open Quantum Materials Database"}, "ground_state": {"method": "r²SCAN", "program": "our DFT code", "energy_above_hull_meV_per_atom": 71, "magnetic_order": "antiferromagnetic"}, "notes_on_the_results": {"notes": ["By Löwdin's projections, Ga1's p orbital along the axis of Vzz holds 0.87 electrons, and the two across it 0.89 each on average; Ga2's p orbital along the axis of Vzz holds 0.83 electrons, and the two across it 0.87 each on average. These counts move charge from anions to cations, so they compare only between sites with like neighbours, and to about 0.03 electron. In our tests an imbalance of under 0.2 electron followed the gradient poorly.", "At Fe, Pd and Zn, a coarser mesh of k-points may change the gradient by up to a quarter, or by 0.04 × 10²¹ V/m² where it is small."]}, "run_times": {"this_property": ["Our DFT code, r²SCAN single point with electric field gradients, 2 runs (16 atoms, spin-polarised): 30 s (384 k-points) and 58 s (784 k-points) on 16 vCPUs (Intel Xeon).", "Our DFT code, r²SCAN single point (16 atoms, 384 k-points, spin-polarised): 41 s on 16 vCPUs (Intel Xeon).", "Together these used 34 vCPU-minutes."]}}